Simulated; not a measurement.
{"formula": "La2Rh", "space_group": "Pnma", "property": "electric field gradients and quadrupole couplings", "method": {"name": "r²SCAN", "program": "dft", "known_error": "In our tests on 74 crystals, 83 quadrupole couplings of various elements lay typically 10% from the measured ones, and within 25% four times in five, though small ones can be far off."}, "notes": ["The gradients are for atoms at rest. Vzz is the tensor's principal value of largest size. A coupling is the size of eQVzz/h, for the isotope's tabulated quadrupole moment Q (Stone, IAEA, INDC(NDS)-0833, 2021). A site's number counts its element's sites in the structure's order."], "caution": "Some of these results are doubtful; see the notes after them.", "values": {"sites": {"La1": {"Vzz_1e21_V_per_m2": 8.79, "asymmetry": 0.16, "Vzz_axis": "towards a neighbouring Rh", "isotope": "139La", "quadrupole_coupling_size_MHz": 43.8, "highest_NQR_line_MHz": 9.35}, "La2": {"Vzz_1e21_V_per_m2": 6.57, "asymmetry": 0.92, "Vzz_axis": "at 26° to its shortest bond (to Rh)", "isotope": "139La", "quadrupole_coupling_size_MHz": 32.7, "highest_NQR_line_MHz": 6.38}, "Rh": {"Vzz_1e21_V_per_m2": 20.5, "asymmetry": 0.53}}}, "structure": {"cell": {"a": 7.273, "b": 5.415, "c": 8.667}, "sites": [["La", "4c", 0.0124, 0.25, 0.162], ["La", "4c", 0.1269, 0.25, 0.6075], ["Rh", "4c", 0.2518, 0.25, 0.9463]], "relaxed_in": "r²SCAN", "starting_structure": "a calculated one from the Alexandria database"}, "ground_state": {"method": "r²SCAN", "program": "dft", "energy_above_hull_meV_per_atom": 4, "magnetic_order": "none"}, "notes_on_the_results": {"notes": ["At Rh, a coarser mesh of k-points may change the gradient by up to a quarter, or by 0.04 × 10²¹ V/m² where it is small.", "Where the asymmetry is near 1, Vzz's sign and axis say little."]}, "run_times": {"this_property": ["r²SCAN single point with electric field gradients, 2 runs (12 atoms): 9 s (280 k-points) and 20 s (588 k-points) on 16 vCPUs (Intel Xeon)."]}}